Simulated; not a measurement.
{"formula": "GaVO4", "space_group": "Cmcm", "property": "point defect", "of": {"defect": "N on O's site", "site": ["O", "8g", 0.2338, 0.9794, 0.25]}, "method": {"name": "HSE06 supercell at one k-point, with the atoms held where r²SCAN left them after a search in PBEsol, and corrected for its size", "program": "VASP 6.6.1, with our DFT code for the band gap and the permittivities, and pydefect 0.10.1 for the correction", "known_error": "Only two deep acceptors' levels were checked, which were 0.06 and 0.13 eV deeper than measured."}, "notes": ["Only the nearest neighbours are listed, so longer bonds may be left out.", "In such a compound of V, HSE06's gap may be too wide as well as too narrow, and the levels' depths err with it.", "The remaining notes are on the crystal's structure and ground state.", "In our tests on thirteen oxides of pentavalent V, the gap in r²SCAN was from 13% narrower than the measured one to 30% wider, and more often wider."], "caution": "Some of these results are doubtful; see the notes after them.", "values": {"host_band_gap_eV": 4.76, "stable_charges": [0, -1], "further_charges_may_be_stable": true, "transition_levels": [{"charges": "0/-1", "above_valence_band_eV": 2.28, "below_conduction_band_eV": 2.48}]}, "structure": {"cell": {"a": 5.576, "b": 8.194, "c": 6.017}, "sites": [["Ga", "4a", 0, 0, 0], ["V", "4c", 0, 0.3579, 0.25], ["O", "8f", 0, 0.238, 0.0297], ["O", "8g", 0.2338, 0.9794, 0.25]], "relaxed_in": "r²SCAN", "starting_structure": "a calculated one from the Alexandria database"}, "ground_state": {"method": "r²SCAN", "program": "our DFT code", "energy_above_hull_meV_per_atom": 0, "magnetic_order": "none"}, "notes_on_the_results": {"notes": ["Charges from +1 to −1 were calculated, in a supercell of 96 atoms whose images lie 11.2 Å apart. There, at one mean-value k-point, away from Γ, VASP relaxed seven defect structures with PBEsol, and then, with r²SCAN, the best at each charge that the defect held. A relaxation stops, often at its first step in the second functional, once it is predicted to gain under 4 meV more in the first or 8 meV in the second, and that gain is counted. One that runs out of steps may have up to 50 meV left. The size correction (after Kumagai and Oba) uses a static permittivity of 8.9 to 12.8 by axis. Of two sites it is on the one that is lowest at a charge of −1, by 0.22 eV in PBEsol. Its other charges were started only there, and on another site its levels may differ.", "VASP then ran HSE06 on three of the defect's structures and on the perfect cell, with the atoms held. Those are the states that were stable in r²SCAN or might become so, and the hybrid hasn't tested any other charge. The valence-band top is the perfect cell's highest level, moved by r²SCAN's step from its k-point to the true top, and the gap of 4.8 eV is HSE06's by our DFT code.", "The study in r²SCAN has these doubts. At a charge of +1, but for the move of the valence-band top to HSE06's, holes are bound hardly more deeply than in the perfect crystal, if at all, and may lie on the host. So that charge isn't counted. Whether a charge more positive than 0 is stable isn't known, since that turns on an energy that this method can't give. The hybrid ran only on its structures, so a level beside a charge of +1 isn't settled here either.", "As the Fermi level rises through the gap, the defect's charge goes from 0 to −1. (0/−1) lies 2.28 eV above the valence-band top and 2.48 eV below the conduction-band bottom. No positive state was found to be stable in the gap (though the crossing (+1/0) lies only 0.37 eV inside the valence band).", "Counting from the valence-band top, the study from r²SCAN's energies, in the same gap, has (+1/0) at 0.11 eV; (0/−1) at 2.30 eV. Not all of that study's levels are settled.", "At a charge of −1, it has 1 V at 1.75 Å and 2 Ga at 1.95 Å, where O had 1 V at 1.79 Å and 2 Ga at 2.00 Å. At a charge of 0, with one unpaired electron and 71% of the atoms' spin on one N, it has 1 V at 1.86 Å and 2 Ga at 2.00 Å, where O had 1 V at 1.79 Å and 2 Ga at 2.00 Å.", "At a charge of +1, HSE06 leaves a force of 1.5 eV/Å, net of any in the perfect cell, on an atom of a localised state that misses being stable by 0.37 eV, so that state might gain up to some tenths of an eV by relaxing."]}, "run_times": {"this_property": ["Our DFT code, r²SCAN single point (12 atoms, 60 k-points): 12 s on 4 vCPUs (Intel Xeon).", "Our DFT code, HSE06 single point with band energies (12 atoms, 45 k-points, bands at 3 k-points): 28 s on 16 vCPUs (AMD EPYC).", "Our DFT code, r²SCAN single point with band energies (12 atoms, 180 k-points, bands at 4 k-points): 15 s on 4 vCPUs (Intel Xeon).", "Our DFT code, r²SCAN DFPT Γ-point phonons, permittivity and Born charges with their ground state (12 atoms, 60 k-points, further k-points of its own for the field's response): 12 s on 16 vCPUs (AMD EPYC).", "pydefect, finite-size charge corrections, 9 runs: 2 to 4 s each on 4 vCPUs (AMD EPYC), summing to 23 s.", "Its runs, timed or not, include those on the perfect crystal, and the semilocal search for the defect's structures."]}}